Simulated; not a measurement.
{"property": "migration barrier of a dopant or an impurity", "host": "ZrO2", "host_structure": "monoclinic", "guest": "V", "defect": "interstitial V", "charge": 2, "unpaired_electrons": 3, "choice_of_charge": "A rough first look in r²SCAN tried the charges +5, +4, +3 and +2. This one was taken as the lowest of those over part of the gap. It needn't be the stable one at a given Fermi level.", "definition": "The highest point of the lowest path that was found on which the guest can travel without end in at least one direction, counted from the defect's lowest form (a form is a relaxed local minimum), at a fixed charge and spin. As for diffusion in equilibrium, the path needn't pass through that form, though a guest that starts there has to get out of it first. The guest may take a host atom's site while that atom stays beside it (within 3.3 Å for the lowest form, unless the path has a lower one, and about 4.7 Å on the way, or 0.3 Å more in the larger cell). It leaves out the energy to form the defect, and any trapping at others.", "method": "Plane-wave PAW DFT in our DFT code, on the host's r²SCAN lattice, with the supercell fixed and all atoms free. Forms were relaxed from many starts and joined by climbing-image elastic bands, in r²SCAN at 420 eV, in 96 sites with one mean-value k-point. The search then went on from its low forms and hops in 240 sites with the Γ point. In all it took 250 relaxations and 122 bands in r²SCAN. r²SCAN's barrier is from single points on the deciding structures, at 520 eV with one mean-value k-point. HSE06's adds to each of those the change from r²SCAN to HSE06 in the 96-site cell, where both relaxed the forms and the bands. HSE06 had no search of its own. The number of unpaired electrons was held, and a path on which it changes could be lower. A charged cell has a uniform background, and no correction, which would nearly cancel in a barrier. There is no zero-point, thermal, spin–orbit or added dispersion term.", "known_errors": "Against measured barriers of interstitials, r²SCAN missed 13 in covalent semiconductors, mostly silicon, by 0.11 eV on average (at worst 0.75 too low); 5 of H, Li and He in TiO₂, SnO₂ and In₂O₃ by 0.42 eV on average (at worst 1.15 too low); and 10 loosely measured ones, most in nitrides, by 0.43 eV on average (at worst 1.15 too low). HSE06 did about as well. None was of a halogen or in HfO₂, ZrO₂ or Al₂O₃, and a measured barrier can include trapping or be along a harder direction. The search can miss a lower form or path. A second one, with other random starts and twice the effort, moved 3 of 97 barriers by over 0.1 eV. VASP, on the same structures, came within 0.02 eV of 18 r²SCAN barriers of closed-shell defects in hosts with a gap, on average, and 0.11 at worst.", "migration_barrier_eV": {"r2SCAN": 2.31, "HSE06": 2.33}, "r2SCAN_barrier_is_for_travel": "along [1 0 1]", "directions": {"about": "These are r²SCAN's as relaxed, and those by extent count from form A. Directions and planes are in the conventional cell, and stand for their equivalents, which together may span more dimensions than one path does. All but the lowest had a lighter search, and so are upper bounds.", "r2SCAN_barriers_by_extent_of_travel_eV": {"along [1 0 1]": 2.32, "in all three dimensions": 2.68}}, "path": {"about": "Structures and energies here are r²SCAN's as relaxed, before the final single points, and energies count from form A. A letter stands for all of a form's copies by symmetry, and a hop may be taken either way. Up to five of the lowest forms are listed, with those on the path. Other atoms than those named may lie well off their sites.", "forms": {"A": {"r2SCAN_energy_eV": 0.0, "is": "V between the sites. Nearest to the guest are 4 O at 1.99 to 2.00 Å and 2 O at 2.39 to 2.47 Å."}, "B": {"r2SCAN_energy_eV": 0.02, "is": "V between the sites. Nearest to the guest are 6 O at 1.96 to 2.19 Å."}, "C": {"r2SCAN_energy_eV": 1.22, "is": "V 0.7 Å from a site of Zr, with a displaced Zr atom 2.5 Å from it. Nearest to the guest are 4 O at 1.90 to 2.15 Å."}, "D": {"r2SCAN_energy_eV": 1.8, "is": "V between the sites. Nearest to the guest are 6 O at 1.92 to 2.21 Å."}, "E": {"r2SCAN_energy_eV": 1.87, "is": "V between the sites, with a displaced Zr atom 2.6 Å from it. Nearest to the guest are 6 O at 1.93 to 2.32 Å."}}, "hops": [{"hop": 1, "between": ["B", "A"], "largest_moves": "V by 1.2 Å", "r2SCAN_energies_along_it_eV": [0.02, 0.29, 0.18, 0.03, 0.0]}, {"hop": 2, "between": ["B", "C"], "largest_moves": "V by 2.4 Å and Zr by 1.8 Å", "r2SCAN_energies_along_it_eV": [0.02, 0.59, 1.63, 2.32, 2.06, 1.9, 1.71, 1.49, 1.22], "is_the_highest": true, "its_moments_or_occupations_change_on_the_way": true}, {"hop": 3, "between": ["E", "C"], "largest_moves": "V by 1.1 Å", "r2SCAN_energies_along_it_eV": [1.87, 2.01, 1.68, 1.3, 1.22]}, {"hop": 4, "between": ["B", "E"], "largest_moves": "V by 1.8 Å and Zr by 1.6 Å", "r2SCAN_energies_along_it_eV": [0.02, 0.61, 1.79, 1.84, 2.12, 1.99, 2.0, 1.87]}], "a_sequence_of_hops_that_repeats": [1, 2, 3, 4, 1], "at_the_highest_saddle": "Nearest to the guest are 5 O at 1.85 to 2.20 Å."}, "other_spins_with_energies_over_this_lowest_form": [{"unpaired_electrons": 1, "lowest_form_eV": {"r2SCAN": 0.13, "HSE06": 0.29}, "top_of_its_path_eV": {"r2SCAN": 2.7, "HSE06": 2.78}}], "r2SCAN_as_relaxed_by_sites_in_the_supercell_eV": {"96": 2.3, "240": 2.32, "96, for the larger cell's form and saddle": 2.3}, "structures": {"about": "The cells are the host's r²SCAN ones. The atoms are those within 4.5 Å of the guest, in Å from it, as r²SCAN relaxed them. The saddle needn't lie beside the lowest form.", "space_group": "P2_1/c (14)", "conventional_cell_ang": [[5.154, 0.0, 0.0], [0.0, 5.226, 0.0], [-0.872, 0.0, 5.259]], "supercell_ang": [[-3.41, 10.451, -10.518], [3.41, 10.451, 10.518], [14.59, 0.0, 5.259]], "lowest_form": ["V 0.00 0.00 0.00", "O -0.52 1.72 0.85", "O 0.57 -1.71 -0.85", "O 0.00 0.86 -1.80", "O 0.05 -0.84 1.81", "O -2.10 -1.13 0.10", "O 2.17 1.17 -0.10", "Zr -1.90 0.27 1.75", "Zr 1.94 -0.24 -1.73", "Zr -1.28 2.48 -1.09", "Zr 1.33 -2.45 1.10", "O -2.86 1.32 -0.05", "O 2.90 -1.29 0.06", "Zr -1.22 -2.85 -1.13", "Zr 1.26 2.87 1.13", "O -1.85 -1.33 -2.52", "O 1.90 1.35 2.52", "O -0.43 -3.46 0.81", "O 0.48 3.48 -0.80", "O 1.00 -0.87 -3.49", "O -0.96 0.89 3.51", "Zr -3.44 -0.17 -1.52", "Zr 3.49 0.20 1.53", "Zr -0.77 0.22 -3.74", "O -2.34 1.37 -2.71", "Zr 0.82 -0.20 3.75", "O 2.38 -1.34 2.73", "O -2.79 -1.32 2.78", "O 2.84 1.35 -2.77", "O -3.35 1.42 2.62", "O 3.39 -1.40 -2.60"], "highest_saddle": ["V 0.00 0.00 0.00", "O -1.22 1.37 0.23", "O 1.06 -1.27 1.02", "O -1.34 -1.31 -0.72", "O 1.30 -0.92 -1.49", "O 1.23 1.44 1.11", "O -1.85 -0.74 1.71", "Zr 2.68 0.08 0.06", "Zr 0.34 -2.73 -0.39", "Zr 0.30 2.74 -0.44", "Zr -2.84 0.10 -0.02", "O 1.94 1.58 -1.42", "Zr -0.72 0.22 3.00", "O -0.45 2.05 -2.35", "Zr 0.75 0.53 -3.05", "O -0.97 -0.60 -3.32", "O -1.40 2.05 3.01", "O 3.35 -0.62 1.94", "O 0.65 -1.08 3.74", "O -3.36 1.57 -1.42", "Zr -2.16 -2.10 -2.61", "O -0.46 -3.25 -2.29", "Zr 2.17 -2.15 2.66", "O 3.74 -1.47 -0.70", "O -1.42 3.85 -0.74", "O -0.93 -4.07 0.37", "O 1.46 -3.72 1.28", "O -3.77 -1.00 -1.61", "O -3.77 1.61 1.27", "O 0.91 1.50 3.95", "O 0.96 4.11 1.04", "O 1.90 -3.70 -1.38", "Zr 2.98 -2.11 -2.58", "Zr 2.01 3.00 2.65", "O 4.32 1.19 0.34"]}, "warnings_in_any_run_including_those_set_aside": {"cutoff_below_recommended": "The cutoff of 420 eV is below the recommended 500 eV.", "changed_orbitals": "An atom's p, d or f electrons moved to other orbitals or atoms between two SCF runs.", "changed_spin": "The magnetic moment of an atom or the cell changed by 0.3 Bohr magnetons between two SCF runs.", "neb_electronic_states": "The barrier may be based on energies from two different electronic states.", "neb_end_point": "The last end point is at least 1.838 eV higher than another geometry on the same side of the energy maximum, so the barrier from this end point is underestimated.", "lost_moment": "An atom or the cell lost its initial magnetic moment.", "barrier_in_doubt": "Irregular forces or failed SCFs left it unclear whether the highest-energy image is a first-order saddle point."}, "run_times": ["a first look at one charge, with several r²SCAN relaxations side by side, in our DFT code (97 atoms): 1,045 s on 16 vCPUs (AMD EPYC).", "a stretch of the search, which is many r²SCAN relaxations and elastic bands, in our DFT code, 14 runs (97 to 241 atoms): 1,745 to 7,846 s each on 16 vCPUs (AMD EPYC).", "r²SCAN single point, in our DFT code, 6 runs (97 atoms): 15 to 57 s each on 16 vCPUs (AMD EPYC).", "r²SCAN single point, at the higher cutoff and on the finer mesh, in our DFT code, 6 runs (241 atoms): 141 to 229 s each on 16 vCPUs (AMD EPYC).", "relaxations in r²SCAN and then in HSE06, in our DFT code, 3 runs (97 atoms): 207 to 345 s each on 16 vCPUs (AMD EPYC).", "elastic bands in r²SCAN and then in HSE06, with their ends' relaxations, in our DFT code, 3 runs (97 atoms): 1,407 to 2,441 s each on 16 vCPUs (AMD EPYC).", "HSE06 single point, in our DFT code, 2 runs (97 atoms): 169 to 245 s each on 16 vCPUs (AMD EPYC).", "elastic bands in r²SCAN and then in HSE06, with their ends' relaxations, in our DFT code, 2 runs (97 atoms): 2,032 to 2,336 s each on 32 vCPUs (AMD EPYC)."]}